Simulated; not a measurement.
{"formula": "NbFeSb", "space_group": "F-43m", "property": "sound speeds, the Debye temperature, and rough estimates of the thermal conductivity", "method": {"name": "Christoffel's equation for sound, starting from the crystal as relaxed in r²SCAN+D4", "program": "dft", "run_in": "r²SCAN+D4", "by_quantity": ["Debye temperature, longitudinal speed of sound, transverse speed of sound: r²SCAN+D4, from the elastic constants"], "in_general": "The elastic constants, from strained cells in the ground state's own method, give the speeds and the Debye temperature. Cahill's model gives the conductivity of a glass, and Slack's formula a rough one for the crystal, with no scattering calculated and the anharmonicity guessed from Poisson's ratio. In our test on 51 measured crystals, with r²SCAN's elastic constants, Slack's was typically off by a factor of 2.6, either way. The ground state's own program gives the stresses. Our own scripts fit the elastic constants to them, and apply the published formulas."}, "values": {"longitudinal_sound_speed_of_a_polycrystal_in_km/s": 5.91, "shear_sound_speed_of_a_polycrystal_in_km/s": 3.23, "Debye_mean_of_the_sound_speeds_in_km/s": 3.58, "highest_sound_speed_in_any_direction_in_km/s": 6.33, "lowest_sound_speed_in_any_direction_in_km/s": 2.9, "acoustic_impedance_of_a_polycrystal_in_MRayl": 51.4, "Debye_temperature_from_the_elastic_constants_in_K": 413, "least_lattice_thermal_conductivity_at_300_K_by_Cahill's_model_in_W/(m_K)": 0.91, "lattice_thermal_conductivity_at_300_K_by_Slack's_formula_in_W/(m_K)": 28.7}, "structure": {"cell": {"a": 5.911}, "sites": [["Nb", "4a", 0, 0, 0], ["Fe", "4c", 0.25, 0.25, 0.25], ["Sb", "4b", 0.5, 0.5, 0.5]], "relaxed_in": "r²SCAN+D4", "starting_structure": "a calculated one from the Materials Project"}, "notes_on_the_results": {"notes": ["Sound, from the elastic constants by the DFT code's r²SCAN+D4: in a polycrystal 5.91 km/s lengthwise and 3.23 in shear, from a bulk modulus of 182 GPa, a shear modulus of 90.8 GPa and a density of 8.70 g/cm³. Its acoustic impedance is 51.4 MRayl.", "The three waves' speeds in km/s are 6.33, 2.90 and 2.90 along a. Over all directions they range from 2.90 to 6.33.", "Debye temperature: 413 K, from a mean speed of 3.58 km/s, which is over the single crystal's directions and weights the slowest waves most.", "Cahill's model gives 0.91 W/(m K) at 300 K for the conductivity that its lattice would have as a glass, which is roughly the least that it could have.", "Slack's formula gives 29 W/(m K) at 300 K, for 3 atoms in the primitive cell and a Grüneisen parameter of 1.69, which is only guessed from Poisson's ratio, 0.29. No scattering of phonons was calculated.", "A scan of these strained cells with the program dftd4 found no sharp step in D4."]}, "run_times": {"this_calculation": ["r²SCAN+D4 relaxation in a fixed cell for the elastic constants, 3 runs (3 atoms, 1,024 k-points): from 6 s (1 step) to 19 s (3 steps) on 4 vCPUs, summing to 37 s.", "dftd4, D4 dispersion coefficients under strain (3 atoms): 2 s on 4 vCPUs (AMD EPYC).", "Together these used 2.6 vCPU-minutes."]}}